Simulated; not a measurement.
{"title": "On fluorinated bixbyite Y₂O₃(111), with 3.1 F per nm², one Y atom takes 2 PMe₃", "sort": "ligand addition", "process": "A model of a step in thermal atomic layer etching. Materials and reagents are varied systematically, so this pair needn't be a known or workable etch.", "surface": "fluorinated bixbyite Y₂O₃(111), with 3.1 F per nm². The reacting atom is one of the top Y atoms, chosen for its bonds to F. It starts with 3 O and 3 F as neighbours, of which no F is terminal.", "notation": "Each energy is that of its equation's right side less the left, so it's negative where energy is released. What isn't in square brackets is a gas. PMe₃ is trimethylphosphine.", "series": [{"series": "On fluorides and fluorinated surfaces, a metal atom takes 2 PMe₃", "what_changes": "the surface", "here": "fluorinated bixbyite Y₂O₃(111), with 3.1 F per nm²"}, {"series": "On fluorinated bixbyite Y₂O₃(111), with 3.1 F per nm², one Y atom takes 2 of a neutral base", "what_changes": "the ligand", "here": "PMe₃"}, {"series": "On fluorinated bixbyite Y₂O₃(111), with 3.1 F per nm², one Y atom takes one PMe₃ after another", "what_changes": "their number", "here": 2}], "method": {"slab": "The slab was cut from the bulk crystal, with 3 trilayers, of which the lowest is held. Some of the top layer's O were each exchanged for two F, at places that were sought with the learned potential PET-MAD and ranked in r²SCAN+rVV10. Its back has the same ending, which is held too. For this record DFT relaxed all but the 43 held atoms of the slab's 126 (Y₄₈O₆₆F₁₂), in a periodic cell of 14.97 by 14.97 Å at 120° (1.94 nm²) that is 27.5 Å high.", "dft": "Plane-wave PAW DFT in our DFT code, with a cutoff of 570 eV (around which the plane waves fade out), the Γ point alone, Gaussian smearing of 0.02 eV and a dipole correction. Each gas is one molecule in a box, at the same cutoff. Structures were converged on r²SCAN+rVV10's own forces, to 0.03 eV/Å unless a doubt says otherwise, by our optimiser, in which a learned potential only chooses the next point. Each energy is then a single point with a search for lower electronic states, magnetic ones included. The values in HSE06-D3(BJ), rev-vdW-DF2, RPBE and ωB97M-V are such single points on r²SCAN+rVV10's structures, and not those methods' own minima or saddles. RPBE has no dispersion term, so can put a state that dispersion binds, as it does a large adsorbed molecule, far too high.", "search": "Each changed surface was searched with the potential PET-MAD-S 1.6, learned from r²SCAN without spin, with D3(BJ) added, in 144 to 528 relaxations from random starts, short hot dynamics, ligands placed anew and hops of anions. Only forms in which every ligand is whole and bonded to the reacting atom, and no other metal atom has moved by over 1.6 Å, were counted. Those counts include a deeper search, from new starts and with more moves of anions, for the surface without its Y atom and 3 F. The vacancy was also searched without the limit on moves, which found nothing over 0.1 eV below the given form. More starts were then made from these states' forms and their relatives' (with other ligands, or more or fewer, on this slab or a like one), and most were first relaxed and ranked with a second learned potential. Such a start led DFT to the given form of [the surface without its Y atom and 3 F]. This record's counts and times leave out that ranking, and the starts that weren't kept. Molecules' shapes and spins were searched with the learned potential OrbMol-v2. DFT relaxed the lowest one or few of each, and its own lowest is given. A lower form may exist."}, "known_errors": ["This sort of step hasn't been checked against measurements on surfaces.", "A search with twice the effort and another seed led DFT to a form of one of the changed surfaces over 0.1 eV lower in 11 of 46 repeated cases (by up to 1.33 eV). Those repeats were made without any deeper search. On halides, slabs with 1.5 to 2.1 times the atoms changed 12 cases' energies by 0.076 eV on average (2.1% of their mean size), and by at most 0.22. VASP, on the same structures and where it found the same total moments, changed 26 cases' energies by 0.035 eV on average (1.3% of their mean size), and by at most 0.18. A finer k-mesh changed 24 cases' energies by 0.007 eV on average (0.2% of their mean size), and by at most 0.08.", "With two or more ligands on the atom, one search alone can miss a far lower form. ", "Molecules and crystals passed our check of the changes between like cases, against measured or tabulated enthalpies, which include the vibrations that these energies lack. r²SCAN+rVV10's mean errors, with their shares of the enthalpies' mean size, were 0.17 eV (5%) for 19 sublimations of halides, 0.10 eV (9%) for 13 gaseous dimers and adducts, 0.31 eV (33%) for 9 gas reactions that each exchange two to four F for Cl (half of it from InF₃ alone) and 0.33 eV (35%) for 4 reactions that form gaseous acetylacetonates. In the first two groups its values mostly lie above the enthalpies. On r²SCAN+rVV10's structures the four shares were 4, 8, 50 and 52% in HSE06-D3(BJ); 11, 10, 39 and 46% in rev-vdW-DF2; 43, 42, 41 and 53% in RPBE; 4, 5, 35 and 24% in ωB97M-V.", "Energies are electronic ones, extrapolated to no smearing, with no zero-point, thermal or entropy terms and no spin–orbit coupling. They hold for this slab and coverage, and the slab's size wasn't varied for this case.", "These are differences between minima. No barrier was calculated, nor any decomposition of the ligands, and each gas is the one written molecule, though some would condense or form larger ones."], "values": [{"quantity": "energy for the atom to leave as its plain halide", "definition": "[the starting surface] → [the surface without its Y atom and 3 F] + YF₃", "eV": {"r²SCAN+rVV10": 8.57, "HSE06-D3(BJ)": 8.31, "rev-vdW-DF2": 7.67, "RPBE": 5.84, "ωB97M-V": 8.84}, "agreement": "The 4 methods with dispersion agree on the sign, and span 1.17 eV, or 14% of r²SCAN+rVV10's value. RPBE, without dispersion, has the same sign as r²SCAN+rVV10."}, {"quantity": "energy of the whole removal from this site", "definition": "[the starting surface] + 2 PMe₃ → [the surface without its Y atom and 3 F] + YF₃(PMe₃)₂", "eV": {"r²SCAN+rVV10": 6.43, "HSE06-D3(BJ)": 6.19, "rev-vdW-DF2": 5.73, "RPBE": 4.41, "ωB97M-V": 6.83}, "agreement": "The 4 methods with dispersion agree on the sign, and span 1.10 eV, or 17% of r²SCAN+rVV10's value. RPBE, without dispersion, has the same sign as r²SCAN+rVV10."}], "notes": ["In 144 relaxations, from the site as it was prepared, the potential found no minimum for the Y atom with 2 PMe₃ on it, or for a state on the way to it. Most often a ligand was no longer bonded to the reacting atom. So the values that need it aren't given.", "In the search for the surface with 1 PMe₃ on its Y atom, the learned potential met a form 0.18 eV below its own lowest, in which a ligand was no longer bonded to the reacting atom, and which DFT didn't calculate. That form was passed over, so the state may be metastable."], "states": {"about": "All of these are r²SCAN+rVV10's, unless a key names another method. An atom's number is its place in the cell, and a bonded neighbour is any atom within about 1.3 times the sum of the covalent radii. A slab's gap and edges are those of the whole thin slab at its k-points, surface states and underside included, so they aren't the material's own. Where a molecule has no bound empty level, its LUMO is a state of its box. The dipole is the whole cell's, and is positive where its positive end is on top. Numbers differ from state to state. Positions are those of the reacting atom, its ligands and their bonded neighbours, or of the atoms around a vacancy, with the vacuum along +z.", "each": [{"state": "the starting surface", "formula": "Y₄₈O₆₆F₁₂", "bonded_neighbours_Å": {"Y102": "O86 2.19, O85 2.19, O84 2.19, F121 2.33, F123 2.33, F122 2.33"}, "bonds_that_tie_it_to_the_surface_Å": {"Y102": [2.19, 2.19, 2.19, 2.33, 2.33, 2.33]}, "bader_charges_e": {"Y102": 2.26}, "gap_eV": {"r²SCAN+rVV10": 4.25, "HSE06-D3(BJ)": 5.17}, "band_edges_from_the_vacuum_eV": {"r²SCAN+rVV10": {"highest_filled": -6.06, "lowest_empty": -1.8}, "HSE06-D3(BJ)": {"highest_filled": -6.75, "lowest_empty": -1.59}}, "dipole_e_Å": 0.07, "positions_Å": "O84 9.13 14.06 12.33; O85 7.61 10.98 12.33; O86 5.71 13.84 12.33; Y102 7.48 12.96 13.26; F121 7.43 14.99 14.40; F122 9.27 11.99 14.40; F123 5.75 11.90 14.40"}, {"state": "the surface with 1 PMe₃ on its Y atom", "formula": "Y₄₈PC₃H₉O₆₆F₁₂", "other_starts_relaxed_by_dft_lie_higher_by_eV": [0.45], "bonded_neighbours_Å": {"Y102": "O85 2.21, O84 2.21, O86 2.21, F121 2.41, F123 2.41, F122 2.41, P127 3.01"}, "bonds_that_tie_it_to_the_surface_Å": {"Y102": [2.21, 2.21, 2.21, 2.41, 2.41, 2.41]}, "ligands'_bonds_to_metal_atoms_Å": ["PMe₃: P127–Y102 3.01"], "rise_from_its_starting_place_Å": 0.13, "bader_charges_e": {"Y102": 2.22, "P127": 1.66, "sum over the ligands": 0.09}, "gap_eV": {"r²SCAN+rVV10": 4.24, "HSE06-D3(BJ)": 5.15}, "dipole_e_Å": 0.48}, {"state": "PMe₃", "formula": "PC₃H₉", "bader_charges_e": {"P1": 1.6}}, {"state": "the surface without its Y atom and 3 F", "formula": "Y₄₇O₆₆F₉", "other_starts_relaxed_by_dft_lie_higher_by_eV": [0.17, 0.38, 0.61], "bonded_neighbours_Å": {"O85": "Y109 2.07, Y61 2.15, Y99 2.30", "O84": "Y110 2.07, Y59 2.15, Y100 2.30", "O86": "Y108 2.07, Y60 2.15, Y101 2.31", "F121": "Y109 2.23, Y100 2.24", "F122": "Y108 2.23, Y99 2.24", "F120": "Y110 2.23, Y101 2.24", "Y110": "O84 2.07, O117 2.23, O88 2.24, O92 2.28, F120 2.23", "Y108": "O86 2.07, O119 2.23, O89 2.23, O90 2.28, F122 2.23"}, "gap_eV": {"r²SCAN+rVV10": 3.64, "HSE06-D3(BJ)": 4.48}, "dipole_e_Å": 0.29, "positions_Å": "O84 9.35 14.15 12.23; O85 7.58 10.74 12.23; O86 5.52 13.98 12.23; Y108 4.05 13.18 13.46; Y110 9.39 15.81 13.46; F120 7.50 15.48 14.60; F121 9.66 11.68 14.60; F122 5.29 11.71 14.60"}, {"state": "YF₃(PMe₃)₂", "formula": "YP₂C₆H₁₈F₃", "other_starts_relaxed_by_dft_lie_higher_by_eV": [0.09], "bonded_neighbours_Å": {"Y1": "F4 2.02, F3 2.04, F2 2.06, P5 2.94, P18 2.94"}, "bader_charges_e": {"Y1": 2.22, "F2": -0.81, "F3": -0.8, "F4": -0.8, "P5": 1.62, "P18": 1.62}, "homo_lumo_gap_eV": {"r²SCAN+rVV10": 5.62, "HSE06-D3(BJ)": 6.09}, "positions_Å": "Y1 10.95 9.33 9.79; F2 10.12 8.94 7.95; F3 12.03 11.05 9.98; F4 10.73 8.05 11.34; P5 13.24 8.43 8.17; C6 13.29 9.78 6.94; C7 14.99 8.29 8.67; C8 12.98 6.96 7.12; H9 14.04 9.60 6.17; H10 13.49 10.72 7.45; H11 12.30 9.86 6.48; H12 15.64 8.16 7.81; H13 15.11 7.44 9.34; H14 15.28 9.19 9.21; H15 13.05 6.06 7.73; H16 11.97 7.01 6.70; H17 13.71 6.91 6.31; P18 8.61 11.11 9.69; C19 9.13 12.22 8.34; C20 7.08 10.37 9.03; C21 8.01 12.27 10.96; H22 9.38 11.61 7.47; H23 10.02 12.76 8.64; H24 8.34 12.92 8.07; H25 6.38 11.14 8.68; H26 6.60 9.76 9.80; H27 7.35 9.72 8.20; H28 7.26 12.95 10.55; H29 8.85 12.86 11.34; H30 7.57 11.72 11.79"}, {"state": "YF₃", "formula": "YF₃", "bonded_neighbours_Å": {"Y1": "F2 1.99, F4 1.99, F3 1.99"}, "bader_charges_e": {"Y1": 2.32, "F4": -0.77}}]}, "run_times": ["r²SCAN+rVV10 relaxation in our DFT code, with the learned potential PET-MAD choosing the steps, 9 runs (122 to 139 atoms): 54 to 260 s each on 16 vCPUs (AMD EPYC, AMD EPYC 9755, Intel Xeon).", "r²SCAN+rVV10 single point in our DFT code, with a search for lower electronic states, 9 runs (122 to 139 atoms): 121 to 415 s each on 16 vCPUs (AMD EPYC, AMD EPYC 9755, Intel Xeon).", "search for low forms with the learned potential PET-MAD and D3(BJ), 6 runs (122 to 139 atoms): 1,213 to 2,881 s each on 16 vCPUs (AMD EPYC, Intel Xeon).", "search for low forms with the learned potential PET-MAD and D3(BJ) (126 atoms): 2,419 s on 32 vCPUs (AMD EPYC).", "rev-vdW-DF2 single point in our DFT code, with a search for lower electronic states, 3 runs (122 to 139 atoms): 57 to 161 s each on 16 vCPUs (AMD EPYC, AMD EPYC 9755).", "RPBE single point in our DFT code, with a search for lower electronic states, 3 runs (122 to 139 atoms): 89 to 160 s each on 16 vCPUs (AMD EPYC, AMD EPYC 9755, Intel Xeon).", "HSE06-D3(BJ) single point in our DFT code, with a search for lower electronic states (126 atoms): 28 s on one H200.", "ωB97M-V single point in our DFT code, with a search for lower electronic states (126 atoms): 46 s on one H200.", "HSE06-D3(BJ) single point in our DFT code, with a search for lower electronic states, 2 runs (122 to 139 atoms): 22 to 28 s each on one H100.", "ωB97M-V single point in our DFT code, with a search for lower electronic states, 2 runs (122 to 139 atoms): 58 to 65 s each on one H100.", "search for a molecule's low forms with the learned potential OrbMol-v2, 3 runs (4 to 30 atoms): 13 to 146 s each on 8 vCPUs (AMD EPYC, Intel Xeon).", "r²SCAN+rVV10 relaxation of a molecule in our DFT code, with the learned potential OrbMol-v2 choosing the steps, 4 runs (4 to 30 atoms): 16 to 249 s each on 16 vCPUs (AMD EPYC, Intel Xeon).", "r²SCAN+rVV10 single point of a molecule in our DFT code, with a search for lower electronic states, 2 runs (4 to 13 atoms): 38 to 41 s each on 8 vCPUs (AMD EPYC).", "rev-vdW-DF2 single point of a molecule in our DFT code, with a search for lower electronic states, 2 runs (4 to 13 atoms): 20 to 22 s each on 8 vCPUs (AMD EPYC).", "RPBE single point of a molecule in our DFT code, with a search for lower electronic states, 2 runs (4 to 13 atoms): 12 to 13 s each on 8 vCPUs (AMD EPYC).", "HSE06-D3(BJ) single point of a molecule in our DFT code, with a search for lower electronic states, 2 runs (4 to 13 atoms): 25 to 32 s each on 8 vCPUs (AMD EPYC).", "ωB97M-V single point of a molecule in our DFT code, with a search for lower electronic states, 2 runs (4 to 13 atoms): 83 to 103 s each on 8 vCPUs (AMD EPYC).", "r²SCAN+rVV10 single point of a molecule in our DFT code, with a search for lower electronic states, 2 runs (30 atoms): 98 to 106 s each on 16 vCPUs (AMD EPYC).", "rev-vdW-DF2 single point of a molecule in our DFT code, with a search for lower electronic states (30 atoms): 33 s on 16 vCPUs (AMD EPYC).", "RPBE single point of a molecule in our DFT code, with a search for lower electronic states (30 atoms): 29 s on 16 vCPUs (Intel Xeon 6975P-C).", "HSE06-D3(BJ) single point of a molecule in our DFT code, with a search for lower electronic states (30 atoms): 11 s on one H100.", "ωB97M-V single point of a molecule in our DFT code, with a search for lower electronic states (30 atoms): 35 s on one H100."]}